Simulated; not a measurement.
{"formula": "IrAu2Sn4", "space_group": "C2/m", "property": "Mössbauer parameters", "of": {"nucleus": "193Ir"}, "method": {"name": "r²SCAN", "program": "dft", "known_error": "These runs use's own PAW data, which differ from the ground state's."}, "notes": ["Spin–orbit coupling is left out, which can move the gradients at and beside Ir, Au and Sn. In our tests it moved some heavy elements' by next to nothing, and Bi's in Bi₂Se₃ by over half."], "structure": {"cell": {"a": 13.004, "b": 4.148, "c": 6.806, "beta": 119.98}, "sites": [["Ir", "2a", 0, 0, 0], ["Au", "4i", 0.2587, 0, 0.2716], ["Sn", "4i", 0.1019, 0, 0.4539], ["Sn", "4i", 0.3813, 0, 0.0383]], "relaxed_in": "r²SCAN", "starting_structure": "a calculated one from the Alexandria database"}, "values": {"sites": {"Ir": {"isomer_shift_mm_per_s": -0.5, "quadrupole_splitting_mm_per_s": 1.18, "Vzz_1e21_V_per_m2": 7.37, "asymmetry": 0.5, "Vzz_axis": "along b"}}}, "ground_state": {"method": "r²SCAN", "program": "dft", "energy_above_hull_meV_per_atom": 31, "magnetic_order": "none"}, "notes_on_the_results": {"notes": ["The parameters are for atoms at rest. Velocities are for the γ ray of 73 keV. The splitting has the sign of eQVzz, for the ground level's tabulated quadrupole moment Q of +751 mb (Stone, IAEA, INDC(NDS)-0833, 2021).", "By Löwdin's projections in the DFT code, Ir's d orbitals hold 8.25 electrons, and dxy + dx²−y² − (dxz + dyz)/2 − dz² is −0.02, with z along the axis of Vzz. These counts move charge from anions to cations, so they compare only between sites with like neighbours, and to about 0.03 electron. A positive imbalance makes Vzz more positive, but uneven p orbitals, which aren't counted, often outweigh it.", "The isomer shift is against Ir metal, from the density at the nucleus by a straight line that is fitted to the measured shifts of 7 sites. So few sites make the known error itself unsure, and five of them are complex ions, which we calculated in salts of our own choice."]}, "run_times": {"this_property": ["r²SCAN single point with electric field gradients (7 atoms, 2,560 k-points): 63 s on 16 vCPUs (Intel Xeon).", "r²SCAN single point with electric field gradients on a coarser k-mesh as a check (7 atoms, 1,296 k-points): 2.4 min on 4 vCPUs (Intel Xeon).", "r²SCAN single point (7 atoms, 640 k-points): 15 s on 16 vCPUs (AMD EPYC).", "Together these used 31 vCPU-minutes."]}}